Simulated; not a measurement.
{"formula": "ScZrS3", "space_group": "P2_1/m", "property": "orbital make-up of the electronic states", "method": {"name": "r²SCAN, with Löwdin's projections of the states", "program": "our DFT code", "known_error": "In our tests on 61 crystals, our DFT code and VASP agreed within 0.05 eV on a centre and 1 point on a share nine times in ten, but another choice of orbitals often changes a share by 10 to 60% of itself, and typically moves a centre by 0.1 eV, or by 0.3 for an early metal's d and 0.7 for a metal's p."}, "notes": ["Our DFT code projects the states on free atoms' orbitals, made orthogonal by Löwdin's method, and our own script averages over energy, so counts and shares are approximate.", "A shell's centre is the mean energy of the middle 80% of its filled states, over all its element's atoms, and its marks are the means around their 10% and 90% points. Its count includes its share of the bonds, so a formally empty shell has one too.", "Energies are from the Fermi level, and states are counted down to −17 eV. A shell may have gaps between its marks, so its centre is a mean and needn't be a level. Weight in a distant band can pull a mark far out, and the centre too.", "Densities of states are of both spins, and are converged to about 5%, except beside narrow peaks and in dips. Those at the Fermi level are averaged over about 0.1 eV, so beside a steep edge they take in its tail.", "The rest of the states lies in shells that aren't named, such as most elements' outer s, or in no orbital, as between the atoms. Most metals' empty p shells aren't projected on, so their neighbours' counts and shares take in part of that weight.", "The d shell of Sc is wide enough to take in part of the neighbours' states, so its weight in the filled states and at the Fermi level can be too high."], "values": {"filled_shells": {"Sc 3d": {"electrons_per_atom": 1.7, "centre_eV": null, "lower_mark_eV": null, "upper_mark_eV": -0.5}, "Zr 4d": {"electrons_per_atom": 2.8, "centre_eV": null, "lower_mark_eV": null, "upper_mark_eV": -0.2}, "S 3p": {"electrons_per_atom": 4.7, "centre_eV": -4.16, "lower_mark_eV": -5.8, "upper_mark_eV": -2.8}}, "states_at_the_fermi_level_per_eV_per_atom": 0.58, "mean_states_per_eV_per_atom_in_ranges_from_the_fermi_level": {"−1.5 to 0 eV": 0.13, "−0.3 to 0 eV": 0.49, "0 to 0.3 eV": 0.58, "0 to 1.5 eV": 0.65}, "shares_at_the_fermi_level_percent": {"Zr 4d": 55, "Sc 3d": 27, "S 3p": 13, "the rest": 5}, "states_at_the_fermi_level_per_eV_per_atom_of_its_element": {"Sc 3d": 0.78, "Zr 4d": 1.59, "S 3p": 0.12}}, "structure": {"cell": {"a": 6.466, "b": 3.659, "c": 9.251, "beta": 102.42}, "sites": [["Sc", "2e", 0.2311, 0.25, 0.4809], ["Zr", "2e", 0.3646, 0.25, 0.8471], ["S", "2e", 0.5478, 0.25, 0.3434], ["S", "2e", 0.7428, 0.25, 0.9926], ["S", "2e", 0.9867, 0.25, 0.6685]], "relaxed_in": "r²SCAN", "starting_structure": "a calculated one from the Alexandria database"}, "ground_state": {"method": "r²SCAN", "program": "our DFT code", "energy_above_hull_meV_per_atom": 70, "magnetic_order": "none"}, "notes_on_the_results": {"notes": ["Part of Sc 3d lies far down, among the s bands, which pull its lower mark down to −10.3 eV, and can pull its centre too, which comes out at −4.05 eV, so neither is given as a value.", "Part of Zr 4d lies far down, among the s bands, which pull its lower mark down to −10.4 eV, and can pull its centre too, which comes out at −4.08 eV, so neither is given as a value.", "Within 1.5 eV of the Fermi level the density of states, per eV and atom and averaged over about 0.1 eV, is highest (1.07) at +1.10 eV. Unaveraged, it is under 0.002, as in a gap or a very light band, from about −2.02 to −0.62 eV."]}, "run_times": {"this_property": ["Our DFT code, r²SCAN single point with density of states (10 atoms, 240 k-points, 1,584-point k-mesh for the density of states): 31 s on 16 vCPUs (AMD EPYC)."]}}